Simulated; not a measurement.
{"formula": "CeSb", "space_group": "Fm-3m", "property": "plasma frequency and Fermi velocity", "method": {"name": "r²SCAN+rVV10", "program": "The DFT code and BoltzTraP2 26.3.1", "known_error": "In our tests on 28 metals, its plasma frequencies missed the measured ones by 13% in the median and were mostly too high, most of all in the magnets Fe and FeSn, at 1.7 and 2.6 times the measured."}, "notes": ["BoltzTraP2 interpolated the bands from 1248 irreducible k-points. The sums over the Fermi surface are at 300 K, without spin–orbit coupling. The plasma frequency is Drude's, unscreened. All electrons are taken to have one mean free path λ, which isn't calculated. Correlations that make electrons heavier are left out.", "These are the figures of the magnetic order that is given, and can change much with that order.", "Where Ce's 4f states lie at the Fermi level, their correlation can make the real velocity and plasma frequency far lower.", "The remaining notes are on the crystal's structure and ground state.", "r²SCAN leaves the 4f electron of trivalent Ce at the Fermi level, which can make an insulator a metal. A partly filled 4f shell has several states in r²SCAN, and a calculation can end in one that is up to 0.1 eV per atom above the lowest.", "r²SCAN+rVV10 can give a metal moments that are too large, or that the real one lacks, and can choose the wrong order."], "caution": "The crystal's structure or ground state is in some doubt; see the notes after the results.", "structure": {"cell": {"a": 6.451}, "sites": [["Ce", "4a", 0, 0, 0], ["Sb", "4b", 0.5, 0.5, 0.5]], "relaxed_in": "r²SCAN+rVV10", "starting_structure": "a calculated one from the Materials Project"}, "values": {"plasma_frequency_eV": 1.01, "rms_fermi_velocity_1e5_m_per_s": 1.79, "resistivity_times_mean_free_path_1e-16_ohm_m2": 173}, "ground_state": {"method": "r²SCAN+rVV10", "program": "dft", "energy_above_hull_meV_per_atom": 0, "magnetic_order": "antiferromagnetic", "kind_of_order_is_decided_in_this_method": false}, "notes_on_the_results": {"notes": ["The remaining notes are on the crystal's structure and ground state.", "The magnetic order is undecided, since the lowest states are too close to rank with confidence."]}, "run_times": {"this_property": ["r²SCAN+rVV10 single point with band energies, 7 runs (4 atoms, 1,728 k-points, spin-polarised): from 21 s (bands at 58 k-points) to 53 s (bands at 1,248 k-points) on 16 vCPUs, summing to 3.9 min.", "BoltzTraP2, band interpolation and Boltzmann transport, 4 runs (4 atoms, 10 bands): from 5 s (58 irreducible k-points) to 13 s (1,248 irreducible k-points) on 4 vCPUs (AMD EPYC), summing to 28 s.", "Together these used 64 vCPU-minutes."]}}